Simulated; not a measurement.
{"formula": "K2GeF6", "space_group": "P6_3mc", "property": "dielectric response", "method": {"name": "r²SCAN perturbation theory, at 0 K", "program": "dft", "known_error": "In our tests against measurements, in r²SCAN, electronic permittivities of main-group and closed-shell compounds were typically 4% too high (65 crystals), and static ones under 20 were 4% off (85, mostly measured at room temperature)."}, "notes": ["The indices and the reflectance, at normal incidence, hold well below the gap and above the vibrations, and the polarisability is by Clausius and Mossotti's relation. A single permittivity is a mean over directions, and the single index and the reflectance follow from the mean electronic permittivity. The principal indices are listed lowest first, and the birefringence is their spread.", "Tensors have x along a and y in the plane of a and b, and a Born tensor is that of the atom at its site's listed position, with a row for each direction of the field. An element's sites are numbered in the structure's order.", "The listed frequencies are harmonic, at Γ and transverse, with each degenerate set given once. Stability away from Γ wasn't calculated.", "The static permittivity is for a cell that keeps its shape, so it leaves out any part from a piezoelectric strain.", "The remaining notes are on the crystal's structure and ground state.", "The gap of a halide in r²SCAN is typically 25 to 35% too narrow, by our tests."], "values": {"static_permittivity": 5.9, "electronic_permittivity": 1.99, "ionic_permittivity": 3.91, "refractive_index": 1.41, "principal_refractive_indices": [1.404, 1.412, 1.412], "birefringence": 0.008, "reflectance_below_the_gap": 0.029, "electronic_polarisability_Å3_per_formula_unit": 7.69, "static_permittivity_tensor": [[5.76, 0, 0], [0, 5.76, 0], [0, 0, 6.18]], "electronic_permittivity_tensor": [[1.99, 0, 0], [0, 1.99, 0], [0, 0, 1.97]], "born_charges_e": [{"site": "K1", "mean": 1.21, "tensor": [[1.23, 0, 0], [0, 1.23, 0], [0, 0, 1.18]]}, {"site": "K2", "mean": 1.17}, {"site": "Ge", "mean": 3.37, "tensor": [[3.41, 0, 0], [0, 3.41, 0], [0, 0, 3.3]]}, {"site": "F1", "mean": -0.97, "tensor": [[-1.07, 0.14, -0.27], [0.14, -0.92, 0.15], [-0.26, 0.15, -0.93]]}, {"site": "F2", "mean": -0.95, "tensor": [[-1.01, 0.12, -0.17], [0.12, -0.87, 0.1], [-0.16, 0.09, -0.96]]}], "infrared_active_frequencies_cm-1": [79, 99, 119, 125, 136, 209, 315, 327, 338, 339, 483, 591, 592, 611], "permittivity_that_each_adds": [0.11, 0.8, 1.19, 0.34, 0.68, 0.0, 0.06, 0.02, 0.11, 0.31, 0.0, 0.2, 0.1, 0.0], "other_optical_frequencies_cm-1": [52, 65, 66, 84, 99, 110, 113, 136, 139, 216, 219, 224, 322, 324, 342, 368, 475, 598, 611, 639], "highest_polar_longitudinal_frequency_cm-1": 641}, "measured": ["Measured on K2GeF6 (P-3m1): highest zone-centre phonon 630 cm⁻¹ (powder, Raman).", "Measured on K2GeF6 (P-3m1): refractive index 1.383 (single crystal, at 589 nm, in the basal plane).", "Measured on K2GeF6 (P-3m1): refractive index 1.383 (at 589 nm, middle principal value)."], "structure": {"cell": {"a": 5.696, "c": 9.26}, "sites": [["K", "2a", 0, 0, 0], ["K", "2b", "1/3", "2/3", 0.2237], ["Ge", "2b", "1/3", "2/3", 0.8402], ["F", "6c", 0.1811, 0.8189, 0.7327], ["F", "6c", 0.4817, 0.5183, 0.9546]], "relaxed_in": "r²SCAN", "starting_structure": "a calculated one from the Materials Project"}, "ground_state": {"method": "r²SCAN", "program": "dft", "energy_above_hull_meV_per_atom": 0, "magnetic_order": "none"}, "notes_on_the_results": {"notes": ["Of the 3.91 that the ions add to the mean permittivity, 1.19 comes from the vibration at 119 cm⁻¹ (kinetic energy 82% K and 13% F), 0.80 from that at 99 cm⁻¹ (83% K and 11% F) and 0.68 from that at 136 cm⁻¹ (86% K). The lowest vibration that adds 0.1 or more is at 79 cm⁻¹ (98% F), and adds 0.11. The polar vibrations' mean frequency, weighted by what each adds and taken over inverse squares, is 126 cm⁻¹.", "The lowest optical vibration's kinetic energy is 57% F, 27% Ge and 16% K, and the highest one's 68% F and 32% Ge."]}, "run_times": {"this_property": ["r²SCAN DFPT Γ-point phonons, permittivity and Born charges with their ground state (18 atoms, 48 k-points, further k-points of its own for the field's response): 4 s on one H100 GPU."]}}